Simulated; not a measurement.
{"material": "amorphous InGaZnO₄", "defect": "Ir in place of In", "method": "These results are calculated by density functional theory, in the hybrid HSE06 unless a key names another functional. The film is modelled by 6 periodic cells, with no surface, which were chosen from 8 for a low energy and a wide gap. First the learned potential PET-MAD-S 1.6 quenched them from the melt at about 60 K/ps, with springs to keep hot anions from pairing. r²SCAN then aged each by keeping whichever of over 100 local disturbances lowered it, and r²SCAN+rVV10 relaxed it to zero stress. Plain r²SCAN then relaxed its atoms once more. Each site is a random In atom of a cell. The film only relaxes about the defect, and isn't melted or annealed with it, so an impurity that was there during growth may be bonded otherwise. Our plane-wave PAW DFT code relaxed each charge at fixed volume and spin, first in r²SCAN (500 eV) from distorted starts and from the neighbouring charges' structures, and then in HSE06 (450 eV) from the best of those, at the k-point (¼, ¼, ¼), with Γ too for the band edges. Spin–orbit coupling and zero-point motion are left out. Charged cells have Kumagai and Oba's correction, and vertical levels that of Gake et al., both in our own code, with the film's dielectric constants from perturbation theory in r²SCAN, at Γ in one to three of its cells.", "known_error": "In our tests, mostly on vacancies, H and main-group guests in oxides and nitrides, a site's thermodynamic level in HSE06 moved by 0.05 eV in VASP at the same structures (root mean square), by 0.2 in a cell four times as large, and by 0.2 with 60% more starts, which moved a mean of six sites by 0.1. Most hardly moved, and a few by 1 eV or more. Those starts moved HSE06's vertical levels by 0.4 eV, and formation energies in both HSE06 and r²SCAN by 0.2, apart from two sites in Si₃N₄. Where we compared them, HSE06's gaps of such cells lay from about 1.5 eV under measured ones (SiO₂ and AlN) to about 1 over (Nb₂O₅), so whether a level near an edge is in a real film's gap isn't settled.", "check_against_measurements": "In HSE06, eleven vertical levels in amorphous oxides were 0.9 eV from measured absorption, photoemission and detrapping energies (root mean square), which misses our bar of 0.6, though an absorption also has the attraction that these leave out. The error in a change was 1.2 eV, against 2.1 for predicting none. HSE06's thermodynamic levels in two silicate glasses failed against redox potentials in melts: under 80% of pairs were in order, and changes were worse than predicting none. A melt compensates each charge and these cells don't, and the errors follow the defect's charge, by about 1 eV for each unit.", "definitions": "A level is the Fermi level at which two relaxed charges are equal in energy, whatever barrier lies between them. A vertical level keeps the atoms of its first charge, and has no attraction between electron and hole. Each method's edges are its own highest filled and lowest empty levels of the same cell with nothing added. They can be tail states, and they and the film's own traps can lie on the miscoordinated atoms that a fast quench leaves. U is the level at which a charge gains an electron less that at which it loses one. It is given only at sites where every carrier is on or beside the defect, and the spin on the Ir changes in both steps with no bond between anions made or broken, so its mean needn't be the difference of the mean levels. A carrier counts as spread if under about half of it lies in a sphere of 15 atoms' volume. So small a cell can't hold a shallow, hydrogen-like state. A state with no unpaired electron is spin-restricted. Each method has its own state of each charge, which is the lowest that it found, except that one with a spread carrier has to be 0.7 eV lower to count, and one with a carrier trapped elsewhere 0.5 eV. Charges that weren't tried can be lower, as the film itself can trap further carriers. A bond is any contact within 0.45 Å of the covalent radii's sum that no third atom bridges at over 80°. Formation energies have the Fermi level at the method's own valence edge, and exchange atoms with fcc Ir and tetragonal In. They leave out what the glass itself gained, where undoing the defect shows a gain. If the Ir held all the change, its formal valence would be the charge plus 3. An atom's spin or share is that in its Voronoi cell.", "charges_tried": ["+2", "+1", "0", "−1", "−2"], "site": "3 of 6", "place_angstrom": [10.52, 3.91, 1.05], "bonds_of_the_In_that_was_there_in_r2scan": "O at 2.08, O at 2.15, O at 2.17, O at 2.18, O at 2.25, O at 2.27 Å", "the_host_cells_atoms_by_number_of_bonds_in_r2scan": {"Ga": {"4": 9, "5": 6}, "In": {"5": 5, "6": 10}, "O": {"3": 24, "4": 36}, "Zn": {"4": 10, "5": 5}}, "structure_before_relaxing_made_from_the_r2scan_host": {"lattice_angstrom": [[11.193, -0.262, -0.136], [-0.263, 10.803, -0.078], [-0.131, -0.079, 10.673]], "positions_angstrom": {"Ga1": [0.13, 7.38, 0.63], "Ga2": [2.57, 9.74, 6.59], "Ga3": [3.86, 1.04, 4.49], "Ga4": [5.54, 6.13, 0.78], "Ga5": [6.96, 1.76, 7.5], "Ga6": [9.32, 9.32, 11.38], "Ga7": [7.17, 3.53, 2.09], "Ga8": [4.3, 9.15, 3.38], "Ga9": [9.48, 0.46, 6.67], "Ga10": [1.56, 3.1, 3.45], "Ga11": [9.74, 8.74, 3.86], "Ga12": [3.21, 8.13, 0.65], "Ga13": [6.94, 7.1, 3.56], "Ga14": [5.36, 2.3, 10.32], "Ga15": [8.97, 8.47, 6.85], "In16": [2.09, 1.77, 6.79], "In17": [7.76, 2.2, 4.61], "In18": [4.68, 3.79, 7.03], "In19": [1.55, 6.71, 3.29], "In20": [4.29, 6.9, 5.77], "In21": [4.56, 4.21, 3.6], "In22": [0.8, 10.43, 9.0], "In23": [10.08, 5.67, 8.34], "In24": [3.47, 1.12, 1.37], "In25": [7.38, 5.16, 6.05], "In26": [1.71, 4.87, 6.41], "In27": [4.36, 10.01, 8.98], "In28": [6.05, 9.75, 5.97], "In29": [10.47, 2.58, 8.89], "O30": [6.67, 5.79, 10.16], "O31": [5.87, 8.57, 9.52], "O32": [6.16, 5.68, 4.44], "O33": [0.9, 1.2, 2.87], "O34": [2.98, 0.22, 8.07], "O35": [9.38, 7.53, 10.98], "O36": [10.04, 7.03, 6.79], "O37": [8.85, 4.21, 4.88], "O38": [2.71, 8.86, 9.72], "O39": [5.22, -0.16, 4.45], "O40": [5.42, 5.82, 7.2], "O41": [2.51, 4.77, 2.8], "O42": [8.6, 4.72, 1.95], "O43": [3.66, 4.84, 5.39], "O44": [9.15, 9.92, 8.02], "O45": [8.77, 7.16, 3.83], "O46": [5.62, 4.69, 1.85], "O47": [3.22, 7.77, 4.12], "O48": [0.42, 6.83, 9.6], "O49": [-0.2, 3.56, 3.12], "O50": [3.35, 2.34, 3.22], "O51": [8.77, 1.85, 7.92], "O52": [-0.13, 6.12, 1.99], "O53": [9.45, 4.27, 9.84], "O54": [0.45, 5.91, 4.91], "O55": [8.03, 5.49, 7.95], "O56": [7.86, 10.2, 0.2], "O57": [9.86, 1.55, 5.19], "O58": [4.2, 8.91, 6.79], "O59": [9.37, 9.59, 5.44], "O60": [5.9, 2.95, 8.68], "O61": [3.92, 3.08, 0.32], "O62": [7.15, 2.77, 0.35], "O63": [11.04, 4.04, 7.35], "O64": [5.83, 8.32, 4.36], "O65": [7.58, 0.6, 5.98], "O66": [0.3, 1.29, 7.91], "O67": [6.65, 3.17, 6.26], "O68": [9.58, 9.92, 2.47], "O69": [3.78, 6.37, 0.36], "O70": [10.19, 1.86, 0.18], "O71": [6.25, 0.13, 8.1], "O72": [2.97, 10.47, 2.74], "O73": [1.63, 8.0, 1.54], "O74": [8.46, 1.89, 2.61], "O75": [1.28, 3.08, 5.32], "O76": [-0.26, 9.97, 10.75], "O77": [1.03, 9.05, 7.35], "O78": [1.89, 1.07, 10.51], "O79": [2.33, 6.77, 6.89], "O80": [4.07, 2.02, 6.03], "O81": [2.71, 3.54, 7.93], "O82": [0.37, 8.59, 4.12], "O83": [4.63, 8.82, 1.57], "O84": [7.16, 8.22, 7.02], "O85": [6.14, 2.79, 3.45], "O86": [6.78, 7.31, 1.72], "O87": [5.08, 0.62, 0.07], "O88": [1.14, 3.99, 0.0], "O89": [2.34, 0.1, 5.33], "Zn90": [9.83, 5.36, 3.58], "Zn91": [2.28, 2.82, 9.67], "Zn92": [7.39, 9.79, 8.87], "Zn93": [10.49, 3.36, 5.53], "Zn94": [0.44, 1.03, 1.0], "Zn95": [2.74, 4.76, 0.84], "Zn96": [8.29, 6.26, 0.84], "Zn97": [6.44, 6.92, 8.48], "Zn98": [6.34, 9.05, 0.74], "Zn99": [7.48, 4.16, 9.4], "Zn100": [1.2, 10.24, 3.52], "Zn101": [8.39, 1.27, 0.77], "Zn102": [10.22, 1.29, 3.25], "Zn103": [0.48, 7.66, 5.94], "Zn104": [1.86, 7.53, 8.55], "Ir105": [10.52, 3.91, 1.05]}}, "gap_in_hse06_ev": 2.7, "gap_in_r2scan_ev": 1.5, "levels": [{"charges": "+2/+1", "above_valence_edge_in_hse06_ev": 1.27, "below_conduction_edge_in_hse06_ev": 1.43, "above_valence_edge_in_r2scan_ev": 0.62}, {"charges": "+1/0", "above_valence_edge_in_hse06_ev": 2.26, "below_conduction_edge_in_hse06_ev": 0.44, "above_valence_edge_in_r2scan_ev": 1.52}, {"charges": "0/−1", "above_valence_edge_in_hse06_ev": null, "below_conduction_edge_in_hse06_ev": null, "notes_on_hse06": ["Here there is no value, as a carrier is spread over the cell at charge −1."]}, {"charges": "−1/−2", "above_valence_edge_in_hse06_ev": null, "below_conduction_edge_in_hse06_ev": null, "notes_on_hse06": ["Here there is no value, as a carrier is spread over the cell at charge −1 and −2."]}], "vertical_levels": [{"from_charge": "+2", "to_charge": "+1", "above_valence_edge_in_hse06_ev": 2.17, "below_conduction_edge_in_hse06_ev": 0.54}, {"from_charge": "+1", "to_charge": "+2", "above_valence_edge_in_hse06_ev": 0.4, "below_conduction_edge_in_hse06_ev": 2.3}, {"from_charge": "+1", "to_charge": "0", "above_valence_edge_in_hse06_ev": 3.09, "below_conduction_edge_in_hse06_ev": -0.38, "notes_on_hse06": ["Here it lies within the conduction band."]}, {"from_charge": "0", "to_charge": "+1", "above_valence_edge_in_hse06_ev": 1.41, "below_conduction_edge_in_hse06_ev": 1.29}], "u_by_charge_in_hse06_ev": {"+1": 0.99}, "states_in_hse06": [{"charge": "+2", "unpaired_electrons": 2, "carriers": "on or beside the defect", "lowest_of_the_charges_tried_at_fermi_levels": "below 1.27 eV", "formation_energy_in_r2scan_ev": 1.19, "correction_included_in_hse06_ev": 0.66, "bonds_of_the_added_Ir": "O at 1.82, O at 1.95, O at 1.97, O at 1.98, O at 2.06, O at 2.09 Å", "atoms_with_most_spin": [{"atom": "Ir105", "spin": 1.14}, {"atom": "O49", "spin": 0.43, "from_the_added_atom_angstrom": 1.8, "bonds": "Ir at 1.82, Ga at 1.94 Å"}, {"atom": "O88", "spin": 0.13, "from_the_added_atom_angstrom": 2.0, "bonds": "Ir at 1.95, Zn at 2.04, Zn at 2.09 Å"}, {"atom": "O53", "spin": 0.11, "from_the_added_atom_angstrom": 2.0, "bonds": "Ir at 1.97, In at 2.19, Zn at 2.20, In at 2.25 Å"}], "other_minima": [{"uncorrected_energy_over_this_in_hse06_ev": 0.5, "unpaired_electrons": 0}], "unpaired_electrons_tried_in_either_method": [0, 2, 4], "starts": {"HSE06": 2, "r²SCAN": 17}, "largest_force_ev_per_angstrom": 0.02, "relaxed_positions_of_atoms_that_moved_over_0.15_angstrom": {"Ga9": [9.3, 0.39, 6.59], "O42": [8.78, 4.61, 1.84], "O49": [-0.1, 3.63, 2.78], "O52": [-0.14, 6.01, 1.83], "O53": [9.61, 4.35, 9.94], "O55": [8.11, 5.34, 7.95], "O59": [9.24, 9.53, 5.38], "O66": [0.47, 1.41, 8.09], "O70": [10.2, 2.08, 0.24], "O76": [-0.31, 10.16, 10.72], "O88": [1.08, 3.97, 0.2], "Zn102": [10.11, 0.99, 3.3]}}, {"charge": "+1", "unpaired_electrons": 1, "carriers": "on or beside the defect", "lowest_of_the_charges_tried_at_fermi_levels": "above 1.27 eV and below 2.26 eV", "formation_energy_in_r2scan_ev": 1.81, "correction_included_in_hse06_ev": 0.19, "bonds_of_the_added_Ir": "O at 1.94, O at 1.96, O at 2.03, O at 2.04, O at 2.08, O at 2.09 Å", "atoms_with_most_spin": [{"atom": "Ir105", "spin": 0.68}, {"atom": "O88", "spin": 0.14, "from_the_added_atom_angstrom": 2.0, "bonds": "Ir at 1.96, Zn at 2.02, Zn at 2.06 Å"}], "unpaired_electrons_tried_in_either_method": [1, 3, 5], "starts": {"HSE06": 1, "r²SCAN": 12}, "largest_force_ev_per_angstrom": 0.019, "relaxed_positions_of_atoms_that_moved_over_0.15_angstrom": {"Ga9": [9.29, 0.38, 6.56], "O42": [8.75, 4.59, 1.82], "O49": [-0.17, 3.7, 2.94], "O59": [9.23, 9.52, 5.37], "O66": [0.45, 1.4, 8.08], "O70": [10.18, 2.05, 0.22], "O76": [-0.31, 10.15, 10.7], "O88": [1.09, 3.97, 0.23], "Zn102": [10.13, 1.1, 3.25]}}, {"charge": "0", "unpaired_electrons": 0, "carriers": "on or beside the defect", "lowest_of_the_charges_tried_at_fermi_levels": "above 2.26 eV", "formation_energy_in_r2scan_ev": 3.33, "bonds_of_the_added_Ir": "O at 2.03, O at 2.06, O at 2.07, O at 2.07, O at 2.10, O at 2.12 Å", "other_minima": [{"uncorrected_energy_over_this_in_hse06_ev": 0.98, "unpaired_electrons": 2, "carriers": "some away from the defect"}], "unpaired_electrons_tried_in_either_method": [0, 2, 4], "starts": {"HSE06": 2, "r²SCAN": 13}, "largest_force_ev_per_angstrom": 0.039, "relaxed_positions_of_atoms_that_moved_over_0.15_angstrom": {"Ga1": [0.15, 7.21, 0.59], "Ga9": [9.34, 0.41, 6.58], "O64": [5.94, 8.47, 4.22], "O66": [0.4, 1.36, 8.03], "O70": [10.14, 2.04, 0.23], "O76": [-0.33, 10.17, 10.66], "O88": [1.12, 3.89, 0.21], "Zn94": [0.44, 1.19, 0.95], "Zn102": [10.22, 1.45, 3.23]}}, {"charge": "−1", "unpaired_electrons": 1, "carriers": "some spread over the cell", "bonds_of_the_added_Ir": "O at 2.03, O at 2.06, O at 2.07, O at 2.07, O at 2.09, O at 2.12 Å", "atoms_with_most_spin": [{"atom": "In29", "spin": 0.03, "from_the_added_atom_angstrom": 3.1, "bonds": "O at 2.07, O at 2.16, O at 2.16, O at 2.18, O at 2.21, Zn at 3.08 Å"}], "other_minima": [{"uncorrected_energy_over_this_in_hse06_ev": 0.91, "unpaired_electrons": 1, "carriers": "on or beside the defect"}], "unpaired_electrons_tried_in_either_method": [1, 3], "starts": {"HSE06": 3, "r²SCAN": 10}, "largest_force_ev_per_angstrom": 0.019, "relaxed_positions_of_atoms_that_moved_over_0.15_angstrom": {"Ga1": [0.14, 7.22, 0.6], "O32": [6.1, 5.84, 4.51], "O64": [6.02, 8.56, 4.15], "O70": [10.13, 2.06, 0.23], "O76": [-0.34, 10.18, 10.67], "O88": [1.12, 3.9, 0.23], "Zn94": [0.44, 1.21, 0.95]}}, {"charge": "−2", "unpaired_electrons": 0, "carriers": "some spread over the cell", "bonds_of_the_added_Ir": "O at 2.02, O at 2.06, O at 2.06, O at 2.07, O at 2.09, O at 2.12 Å", "other_minima": [{"uncorrected_energy_over_this_in_hse06_ev": 0.58, "unpaired_electrons": 2}, {"uncorrected_energy_over_this_in_hse06_ev": 0.96, "unpaired_electrons": 2}], "unpaired_electrons_tried_in_either_method": [0, 2, 4], "starts": {"HSE06": 4, "r²SCAN": 12}, "largest_force_ev_per_angstrom": 0.011, "relaxed_positions_of_atoms_that_moved_over_0.15_angstrom": {"Ga1": [0.14, 7.22, 0.61], "O32": [6.09, 5.87, 4.51], "O64": [6.06, 8.61, 4.11], "O66": [0.19, 1.22, 7.81], "O70": [10.12, 2.06, 0.25], "O76": [-0.34, 10.18, 10.68], "O84": [7.12, 8.11, 6.88], "O88": [1.13, 3.88, 0.33], "Zn94": [0.44, 1.22, 0.94]}}]}